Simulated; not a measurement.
{"formula": "BiCu3Se3", "space_group": "R-3", "property": "effective masses", "method": {"name": "r²SCAN without spin–orbit coupling or phonons, as the bare bands' conductivity masses, averaged over each edge's carriers at 300 K", "program": "The DFT code and BoltzTraP2 26.3.1"}, "notes": ["A carrier's mass is the harmonic mean over directions.", "The distance to the next band is the least at one k-point, among the states within 0.1 eV of the edge.", "Spin–orbit coupling on its heavy atoms can change the masses markedly.", "Coordinates of k are in the reciprocal axes of the conventional cell.", "The remaining notes are on the crystal's structure and ground state.", "The ground state's two gaps alone don't show whether spin–orbit coupling has inverted the bands.", "r²SCAN puts Cu's and Ag's filled d levels too high, so such a compound's gap is typically 0.6 to 1.1 eV too narrow, and can close.", "With spin–orbit coupling a gap in r²SCAN is usually too narrow, unless the bands are inverted, so it needn't be nearer the real one than the gap without."], "caution": "Some of these results are doubtful; see the notes after them.", "structure": {"cell": {"a": 7.018, "c": 20.697}, "sites": [["Bi", "6c", 0, 0, 0.1538], ["Cu", "18f", 0.0098, 0.2996, 0.9612], ["Se", "18f", 0.0052, 0.3554, 0.0803]], "relaxed_in": "r²SCAN", "starting_structure": "a calculated one from the Alexandria database"}, "values": {"electron_mass_mₑ": 0.3, "electron_masses_by_direction_mₑ": {"in the ab plane": 0.23, "along c": 0.96}, "electron_density_of_states_mass_mₑ": 0.72, "effective_density_of_conduction_states_at_300_K_per_cm3": 1.5e+19, "conduction_bottom_at": "near k = (0, 0, 0.78)", "distance_to_the_next_conduction_band_eV": 0.22, "hole_mass_mₑ": 0.93, "hole_masses_by_direction_mₑ": {"in the ab plane": 0.72, "along c": 2.2}, "hole_density_of_states_mass_mₑ": 4.6, "effective_density_of_valence_states_at_300_K_per_cm3": 2.5e+20, "valence_top_at": "near k = (0.2, −0.18, 0.99)", "distance_to_the_next_valence_band_eV": 0.0}, "ground_state": {"method": "r²SCAN", "program": "dft", "energy_above_hull_meV_per_atom": 67, "magnetic_order": "none"}, "notes_on_the_results": {"notes": ["The remaining notes are on the crystal's structure and ground state.", "Another structure of this formula, one built by analogy in space group P2_12_12_1, lies 17 meV per atom below the crystal."], "on_the_method": {"known_error": "Spin–orbit coupling takes much of this crystal's gap, so these masses can be far off, which our tests don't cover."}}, "run_times": {"this_property": ["r²SCAN single point with band energies, 6 runs (14 atoms, 98 k-points): from 8 s (bands at 36 k-points) to 49 s (bands at 320 k-points) on 16 vCPUs (AMD EPYC), summing to 3.2 min.", "r²SCAN single point with band energies (14 atoms, 98 k-points, bands at 2 k-points): 17 s on 4 vCPUs (AMD EPYC).", "BoltzTraP2, band interpolation and Boltzmann transport (14 atoms, 8 bands, 794 irreducible k-points): 25 s on 4 vCPUs (Intel Xeon).", "Together these used 54 vCPU-minutes."]}}